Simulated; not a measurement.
{"formula": "BaMoO4", "space_group": "I4_1/a", "property": "how the gap and the moments change with volume and pressure", "method": {"name": "a calculation under pressure, starting from the crystal as relaxed in RPBE", "program": "our DFT code", "run_in": "RPBE", "as_run": ["Our DFT code calculated the response to pressure, in RPBE."], "in_general": "The crystal is held at 2% less and more volume, or 1% if its gap is narrow, with its shape and atoms relaxed, in the ground state's own method and magnetic order. The gap is that method's own, and not a hybrid's. No slope counts where the two sides differ widely, as when another band edge or spin state takes over. Our DFT code or VASP gives each cell's forces, stress, moments and levels. Our DFT code relaxes the atoms, and our own scripts do so for VASP, whose stress they correct for its cutoff. They also choose the cells and take differences."}, "notes": ["Our DFT code calculated the response to pressure, in RPBE."], "values": {"gap's_slope_with_the_logarithm_of_the_volume_in_eV": -0.02, "gap's_slope_with_pressure_in_meV_per_GPa": 0.5, "least_direct_gap's_slope_with_the_logarithm_of_the_volume_in_eV": -0.02, "growth_of_the_moments_for_1%_more_volume_in_%": null, "bulk_modulus_under_hydrostatic_pressure_in_GPa": 46}, "structure": {"origin_choice": 2, "cell": {"a": 5.742, "c": 13.243}, "sites": [["Ba", "4a", 0, 0.25, 0.125], ["Mo", "4b", 0, 0.25, 0.625], ["O", "16f", 0.1119, 0.0163, 0.7]], "relaxed_in": "RPBE", "starting_structure": "a measured one from the Crystallography Open Database"}, "notes_on_the_results": {"notes": ["Under pressure: with 2% less and more volume (steps of 0.02 in ln V), and the shape and atoms relaxed, the pressure changes by +0.96 and −0.86 GPa, which is a bulk modulus of 45.6 GPa. Each 1% of volume changes a by 0.29% and c by 0.41%.", "The RPBE gap changes by +1 meV when squeezed and by 0 meV when stretched, so dE/d ln V is −0.02 eV and dE/dP is 0.5 meV per GPa.", "The gap stays direct, so the least direct gap has the same slope."]}, "run_times": {"this_calculation": ["Our DFT code, RPBE relaxation in a fixed cell, 5 runs (12 atoms, 200 k-points): from 5 s (3 steps) to 47 s (6 steps) on 16 vCPUs (Intel Xeon), summing to 81 s.", "Our DFT code, RPBE single point with band energies, 3 runs (12 atoms, 4×4×4 k-mesh, bands at 37 k-points): 8 to 16 s each on 4 vCPUs (Intel Xeon), summing to 39 s.", "Together these used 24 vCPU-minutes."]}}